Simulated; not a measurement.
{"formula": "Cs4InSbCl12", "space_group": "P4/mmm", "property": "orbital make-up of the electronic states", "method": {"name": "r²SCAN+rVV10, with Löwdin's projections of the states", "program": "our DFT code", "known_error": "In our tests on 61 crystals, our DFT code and VASP agreed within 0.05 eV on a centre and 1 point on a share nine times in ten, but another choice of orbitals often changes a share by 10 to 60% of itself, and typically moves a centre by 0.1 eV, or by 0.3 for an early metal's d and 0.7 for a metal's p."}, "notes": ["Our DFT code projects the states on free atoms' orbitals, made orthogonal by Löwdin's method, and our own script averages over energy, so counts and shares are approximate.", "A shell's centre is the mean energy of the middle 80% of its filled states, over all its element's atoms, and its marks are the means around their 10% and 90% points. Its count includes its share of the bonds, so a formally empty shell has one too.", "Energies are from the valence-band top, and states are counted down to −17 eV. A shell may have gaps between its marks, so its centre is a mean and needn't be a level. Weight in a distant band can pull a mark far out, and the centre too.", "The shares of the highest filled and the lowest empty state are means over any states that are degenerate with them. Those within 0.3 eV can differ, since a flatter band nearby can outweigh that state.", "The rest of the states lies in shells that aren't named, such as most elements' outer s, or in no orbital, as between the atoms. Most metals' empty p shells aren't projected on, so their neighbours' counts and shares take in part of that weight.", "The empty d shell of Cs isn't projected on, so the other atoms' shares take in part of that weight.", "These states are calculated without spin–orbit coupling, which would split Cs 5p, In 5p and Sb 5p.", "The remaining notes are on the crystal's structure and ground state.", "The gap of a halide in r²SCAN+rVV10 is typically 25 to 35% too narrow, by our tests."], "structure": {"cell": {"a": 7.31, "c": 10.177}, "sites": [["Cs", "4i", 0, 0.5, 0.2302], ["In", "1a", 0, 0, 0], ["Sb", "1d", 0.5, 0.5, 0.5], ["Cl", "2g", 0, 0, 0.2505], ["Cl", "2h", 0.5, 0.5, 0.2651], ["Cl", "4j", 0.2445, 0.2445, 0], ["Cl", "4k", 0.268, 0.268, 0.5]], "relaxed_in": "r²SCAN+rVV10", "starting_structure": "a calculated one from the Materials Project"}, "values": {"filled_shells": {"Cs 5p": {"electrons_per_atom": 6.0, "centre_eV": -6.09, "lower_mark_eV": -6.2, "upper_mark_eV": -5.6}, "In 5s": {"electrons_per_atom": 0.8, "centre_eV": -5.47, "lower_mark_eV": -13.7, "upper_mark_eV": -4.1}, "In 5p": {"electrons_per_atom": 1.4, "centre_eV": null, "lower_mark_eV": null, "upper_mark_eV": -1.9}, "Sb 5s": {"electrons_per_atom": 1.3, "centre_eV": -11.05, "lower_mark_eV": -16.5, "upper_mark_eV": -9.0}, "Sb 5p": {"electrons_per_atom": 2.2, "centre_eV": null, "lower_mark_eV": null, "upper_mark_eV": -4.9}, "Cl 3p": {"electrons_per_atom": 5.5, "centre_eV": -1.67, "lower_mark_eV": -4.0, "upper_mark_eV": -0.3}}, "shares_within_0.3_eV_of_the_valence_band_top_percent": {"Cl 3p": 98, "the rest": 2}, "shares_within_0.3_eV_of_the_conduction_band_bottom_percent": {"Cl 3p": 63, "Sb 5s": 33, "the rest": 4}, "shares_of_the_highest_filled_state_percent": {"Cl 3p": 100}, "shares_of_the_lowest_empty_state_percent": {"Cl 3p": 60, "Sb 5s": 32, "In 5s": 1, "the rest": 7}}, "ground_state": {"method": "r²SCAN+rVV10", "program": "our DFT code", "energy_above_hull_meV_per_atom": 0, "magnetic_order": "none"}, "notes_on_the_results": {"notes": ["Part of In 5p lies far down, among the s bands, which pull its lower mark down to −13.3 eV, and can pull its centre too, which comes out at −6.71 eV, so neither is given as a value.", "Part of Sb 5p lies far down, among the s bands, which pull its lower mark down to −15.3 eV, and can pull its centre too, which comes out at −7.99 eV, so neither is given as a value.", "The highest energy at which Cs 5p holds most of the states is −5.93 eV, and the next band begins 0.75 eV above that."]}, "run_times": {"this_property": ["Our DFT code, r²SCAN+rVV10 single point with density of states (18 atoms, 48 k-points, 384-point k-mesh for the density of states): 44 s on 16 vCPUs (Intel Xeon)."]}}